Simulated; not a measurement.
{"formula": "ZnF2", "space_group": "P4_2/mnm", "property": "vacancy", "of": {"defect": "F vacancy", "charge": 0}, "method": {"name": "r²SCAN supercell, relaxed in a fixed cell", "program": "dft", "known_error": "In 25 pure metals the vacancy's energy was 0.3 eV from the measured one on average and up to 1.1 eV off, and five vacancies other than O's in compounds with a gap were 0.2 to 1.1 eV too low; no alloy or metallic compound was checked, and of magnetic compounds only two oxides, whose O vacancies were 0.3 and 0.9 eV too high."}, "notes": ["It is in a supercell of 96 atoms that repeats every 11.3 Å.", "In the compound the chemical potential of F is at most its element's, and wherever it is lower, the vacancy costs less by as much.", "Only the neutral defect was calculated, though in a crystal with a gap a charged one may cost less.", "The remaining notes are on the crystal's structure and ground state.", "The gap of a halide in r²SCAN is typically 25 to 35% too narrow, by our tests."], "values": {"formation_energy_with_its_atom_put_in_its_element_eV": 5.78, "the_same_with_no_atom_moved_eV": 5.81, "element_as": "F₂ molecules", "change_of_net_moment_muB": 1.0}, "structure": {"cell": {"a": 4.703, "c": 3.127}, "sites": [["Zn", "2a", 0, 0, 0], ["F", "4f", 0.3032, 0.3032, 0]], "relaxed_in": "r²SCAN", "starting_structure": "a measured one from the Crystallography Open Database"}, "ground_state": {"method": "r²SCAN", "program": "dft", "energy_above_hull_meV_per_atom": 0, "magnetic_order": "none"}, "notes_on_the_results": {"notes": ["Relaxing moves the nearest atoms: 3 Zn by 0.08 Å inwards.", "The crystal's gap in r²SCAN is 4.28 eV, and the vacancy leaves 1.0 electrons in it, about 3.3 eV above the valence band.", "A learned potential (PET-OMat) gave DFT its first guess, and found no other low minimum by pushing the atoms around this vacancy."]}, "run_times": {"this_property": ["The learned potential PET-OMat, relaxations of a supercell with a vacancy (95 atoms, 1 defect position): 54 s on 16 vCPUs (AMD EPYC).", "r²SCAN relaxation in a fixed cell, 3 runs (4 k-points): from 20 s (96 atoms, 4 steps) to 85 s (95 atoms, spin-polarised, 8 steps) on 16 vCPUs (Intel Xeon), summing to 2.2 min.", "r²SCAN single point, 4 runs (95 atoms, spin-polarised): from 29 s (4 k-points) to 97 s (3×3×3 k-mesh) on 16 vCPUs (Intel Xeon), summing to 4.1 min.", "r²SCAN single point, 2 runs (6 atoms): 5 s (64 k-points) and 7 s (432 k-points) on 4 vCPUs (Intel Xeon).", "Together these used 1.9 vCPU-hours.", "Its runs, timed or not, include those on the perfect crystal, but not any shared ones behind its element's energy."]}}